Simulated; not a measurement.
{"property": "capture of carriers at a defect's level", "host": "wurtzite AlN", "formula": "AlN", "space_group": "P6_3mc", "defect": "S on a site of N next to S on a site of N", "symbol": "S_N–S_N", "level": "(+2/+1)", "series": ["Capture at the levels of S_N–S_N in wurtzite AlN", "Capture at the (+2/+1) level of S_N in wurtzite AlN, alone and with a neighbouring defect"], "method": "Every value is calculated by DFT, and not measured, in our plane-wave PAW DFT code. Each is under its method's name: the screened hybrid HSE06; DD-r²SCAN, which is r²SCAN with a share of 1/ε∞ = 0.236 of unscreened exact exchange; the middle-range hybrid HISS; or plain r²SCAN, whose gap is too narrow. The cell has 160 sites, on r²SCAN's lattice, with one mean-value k-point and smooth cutoffs centred on 480 eV (HSE06 and HISS) and 510 eV (DD-r²SCAN and r²SCAN). Each charge's start came from a search of many sites, shapes and spins in r²SCAN and HSE06, on an earlier build. HSE06 relaxed those starts. To find two states that a downhill path joins, one charge's structure is then given the other charge and relaxed. Each method relaxed both states at those spins, and followed each along the line through the minima, with closed shells kept unpolarised. Lower electronic states were searched for at both minima's structures, and not at the other points. The points take a looser SCF tolerance than the default, which moved a test's energy by under 0.2 meV. Where the carrier leaves its orbital on the defect, the difference of the two curves is extended as a straight line. Levels have Kumagai and Oba's correction (Phys. Rev. B 89, 195205), and count from that method's own band edges. The ions beyond the cell are added, as a second vibration that a point charge displaces, to the relaxation energies, Huang–Rhys factors, light, barriers and cross-sections. Cross-sections follow Alkauskas, Yan and Van de Walle (Phys. Rev. B 90, 075202), on each method's anharmonic curves. All take HSE06's electron–phonon coupling with the bands within 26 meV of the edge, uncorrected for the cell's charge, and a point charge's Sommerfeld factor at HSE06's harmonic mean mass. That analysis is by our own code. There is no spin–orbit coupling, dispersion term, vibrational entropy or narrowing of the gap by vibrations.", "lab_check": {"result": "This kind missed most of the marks that were set before it was compared with measurements. Only its levels passed. The figures are HSE06's, mostly for Si, Ge and GaN, and no gate oxide or silicon nitride was checked.", "levels": "Passed in HSE06 and DD-r²SCAN, and missed in the other two. 55 of 57 were found, and missed by 0.13 eV on average (10% of the gap), and by up to 0.67. DD-r²SCAN's missed by 0.13, HISS's by 0.18 and r²SCAN's by 0.28. Differences within a host missed by 0.14 eV, which is 90% of their mean size, though those over 0.2 eV had the right sign in 93% of pairs. The only three in oxides (Ga₂O₃ and ZnO) were all about 0.4 eV too shallow (34 to 71% of their depth). HSE06's gaps of GaN and AlN are 8% too narrow, and the other hybrids' 5 to 16% too wide. Oxides' gaps may be further off.", "relaxation_energies": "Missed. 20 were too large by 0.17 eV on average (53% of the measured mean), as an offset and not a factor, and the other hybrids' were larger still. In GaN about 0.07 eV of that comes from how the measured ones are defined. Changes within a host were good to 28%, and those over 0.1 eV had the right sign in 96% of pairs. Ten phonon energies were 37% too low, largely as they leave out the ions beyond the cell.", "light": "Missed. All 16 energies were too low, by 0.45 eV on average (17%; DD-r²SCAN's missed by 12% and HISS's by 11%) and by up to 1.3 in ZnO, though changes over 0.2 eV within a host all had the right sign. Ten widths in GaN were within 11% on average, but their order was unreliable.", "cross_sections": "Missed badly. 30 of 44 got a value. The 16 that release under three times their relaxation energy were off by a median factor of 10, and by up to 10⁵. The other 14 were off by a median factor of about 6,000, and by up to 10¹⁰ or more, nearly all too low, as were all 7 at attractive centres.", "barriers": "Missed. The cross-sections' own had a value for only 11, which missed by 0.02 eV on average, or as much as their size. Of the 16 classical barriers on the curves, 8 were under 0.1 eV, and the rest were 0.12 to 2.3 eV. So a high barrier or a small cross-section here doesn't show that the real capture is slow."}, "known_error": "A random sample, of 69 levels of 25 defects, was repeated in HSE06 in a cell about twice as large, at one k-point. In gaps over 2 eV the levels moved by 0.3% of the gap on average, the relaxation energies by 1.5% of their mean and the barriers by 5% of theirs. In narrower gaps those were 1.3%, 7% and 27%, the last mostly in a few cases. Cross-sections typically moved under twofold, but at worst by over 10⁵ (in Ge). By the later, fuller set of those repeats, about one in nine distances between the minima, and one in seven Huang–Rhys factors, moved by 10% or more. Searching 26 crossings in all coordinates changed their barriers by about 20% of their mean, and lowered 5 by over 0.1 eV. In a small cell, VASP's HSE06 repeated 172 sums of the two relaxation energies to 0.3% of their mean in the wider gaps, and to 0.5% in the narrower. In one more it ended in another electronic state, and was 55% higher. A barrier that rests on an extended curve is rough. Searching 61 defects again, with three times the random moves, found a lower state at 7 of their 183 stable charges (4%).", "definitions": "Q is the mass-weighted distance along the straight line from the higher charge's minimum (x = 0) to the lower's (x = 1). A charge's relaxation energy is its energy at the other's structure above its own minimum. Its phonon energy is from the cell's curvature along Q about that minimum, and its Huang–Rhys factor counts the phonons in its relaxation. A barrier on the curves is the least classical energy at which the two states meet, with the carrier at its band's edge. Tunnelling or a crossing off the line can make a real activation energy far lower, and a repulsive centre's field adds to it. Marcus's is (released − λ)²/4λ, for the mean relaxation energy λ, where the two are within twofold. A capture is inverted if it releases more than the final charge's relaxation energy. Light's energies are vertical ones, between the level and that band's edge. They're given where they lie in the gap and both charges keep the carrier on the defect, and don't show that it glows. A width is at half height, for a Gaussian. It takes one vibration along the line for all those in the cell, and so is narrower than they would give wherever soft and stiff ones both take part. A cross-section is for direct capture by many phonons alone, into one final structure, and is the coefficient over √(3kT/m), with the density-of-states mass. It leaves out capture through excited or hydrogen-like states, other vibrations, Auger capture and light, so a real one can be far larger. The carrier is taken to be in its band, though many oxides trap holes by themselves. A host's atom between the sites, with an empty site beside it, has sometimes just swung aside by about 1 Å, with its bonds whole. A small v is a vacancy.", "notes_with_values_in_HSE06_unless_they_name_another_method": ["Some of these results are doubtful; see the notes after them."], "band_gap_eV": {"HSE06": 5.59, "DD-r²SCAN": 6.65, "HISS": 6.62, "r²SCAN": 4.91}, "level_above_valence_band_eV": {"HSE06": 4.78, "DD-r²SCAN": 5.29, "HISS": 5.38, "r²SCAN": 4.16}, "distance_between_the_minima_u½Å": {"HSE06": 2.32, "DD-r²SCAN": 2.31, "HISS": 2.29, "r²SCAN": 2.31}, "longest_move_of_an_atom_Å": {"HSE06": 0.29, "DD-r²SCAN": 0.29, "HISS": 0.29, "r²SCAN": 0.29}, "part_of_each_relaxation_energy_from_ions_beyond_the_cell_eV": 0.2, "states": [{"charge": 2, "net_spin_μB": 0, "structure_in_HSE06": "One S lies on a 4-fold site of N, with 4 Al at 2.18 to 2.27 Å. One S lies on a 4-fold site of N, with 4 Al at 2.18 to 2.27 Å. Those two atoms are 3.17 Å apart.", "relaxation_energy_eV": {"HSE06": 1.33, "DD-r²SCAN": 1.44, "HISS": 1.45, "r²SCAN": 1.34}, "phonon_energy_meV": {"HSE06": 42, "DD-r²SCAN": 44, "HISS": 44, "r²SCAN": 42}, "Huang_Rhys_factor": {"HSE06": 29.0, "DD-r²SCAN": 30.0, "HISS": 30.0, "r²SCAN": 29.0}}, {"charge": 1, "net_spin_μB": 1, "structure_in_HSE06": "One S lies on a 4-fold site of N, with 4 Al at 2.21 to 2.31 Å. One S lies on a 4-fold site of N, with 4 Al at 2.18 to 2.23 Å. Those two atoms are 3.08 Å apart.", "relaxation_is_a_rough_one_from_an_extended_curve_in": "HSE06, DD-r²SCAN, HISS and r²SCAN", "relaxation_energy_eV": {"HSE06": 1.03, "DD-r²SCAN": 1.22, "HISS": 1.22, "r²SCAN": 1.03}, "phonon_energy_meV": {"HSE06": 42, "DD-r²SCAN": 45, "HISS": 45, "r²SCAN": 42}, "Huang_Rhys_factor": {"HSE06": 21.0, "DD-r²SCAN": 24.0, "HISS": 24.0, "r²SCAN": 21.0}}], "electron_capture": {"reaction": "S_N–S_N(+2) + e⁻ → S_N–S_N(+1)", "centre": "attractive", "energy_released_eV": {"HSE06": 0.81, "DD-r²SCAN": 1.35, "HISS": 1.24, "r²SCAN": 0.75}, "barrier_rests_on_an_extended_curve_in": "HSE06, DD-r²SCAN, HISS and r²SCAN", "barrier_on_the_curves_eV": {"HSE06": 0.02, "DD-r²SCAN": 0.0, "HISS": 0.0, "r²SCAN": 0.02}, "Marcus's_barrier_eV": {"HSE06": 0.03, "DD-r²SCAN": 0.0, "HISS": 0.0, "r²SCAN": 0.04}, "absorbed_light_that_frees_the_carrier_eV": {"HSE06": 2.14, "DD-r²SCAN": 2.79, "HISS": 2.7, "r²SCAN": 2.09}, "doubts_on_the_cross_section": "A value over 1.4e-13 cm² passes what s-wave scattering allows at 300 K, so it only shows that the capture is very fast.", "direct_multiphonon_cross_section_at_300_K_cm²": {"HSE06": 1.8e-12, "DD-r²SCAN": 2.3e-12, "HISS": 2.5e-12, "r²SCAN": 1.3e-12}, "its_range_among_the_hybrids_in_decades": 0.1, "in_HSE06": {"coupling_eV_per_u½Å": 0.14, "coupling_taken_at": "S_N–S_N(+1)", "Sommerfeld_factor_at_300_K": 22.0, "coefficient_at_300_K_cm³_per_s": 3.8e-05, "cross_section_cm²": {"150 K": 3.8e-12, "450 K": 1.1e-12}, "its_activation_energy_near_300_K_eV": -0.03}}, "hole_capture": {"reaction": "S_N–S_N(+1) + h⁺ → S_N–S_N(+2)", "centre": "repulsive", "energy_released_eV": {"HSE06": 4.78, "DD-r²SCAN": 5.29, "HISS": 5.38, "r²SCAN": 4.16}, "barrier_on_the_curves_eV": {"HSE06": "over 2.5", "DD-r²SCAN": "over 2.5", "HISS": "over 2.5"}, "Marcus's_barrier_eV": {"HSE06": "over 2.5", "DD-r²SCAN": "over 2.5", "HISS": "over 2.5", "r²SCAN": 1.86}, "emitted_light_eV": {"HSE06": 3.45, "DD-r²SCAN": 3.86, "HISS": 3.92, "r²SCAN": 2.82}, "its_width_at_0_K_eV": {"HSE06": 0.63, "DD-r²SCAN": 0.65, "HISS": 0.66, "r²SCAN": 0.63}, "doubts_on_the_cross_section": "In HSE06 the capture releases over three times its relaxation energy, where one vibration gives far too little, and other routes usually take over.", "direct_multiphonon_cross_section_at_300_K_cm²": {"HSE06": "under 1e-24", "DD-r²SCAN": "under 1e-24", "HISS": "under 1e-24", "r²SCAN": "under 1e-24"}, "in_HSE06": {"coupling_eV_per_u½Å": 0.019, "coupling_taken_at": "S_N–S_N(+1)", "Sommerfeld_factor_at_300_K": 0.0011}}, "agreement_between_methods": {"the_level_lies": {"in the gap's upper half": "HSE06, DD-r²SCAN, HISS and r²SCAN"}, "the_lower_barrier_on_the_curves_is": {"the electron's": "HSE06, DD-r²SCAN, HISS and r²SCAN"}, "the_electron's_capture_is": {"not inverted": "HSE06 and r²SCAN", "inverted": "DD-r²SCAN and HISS"}, "the_hole's_capture_is": {"inverted": "HSE06, DD-r²SCAN, HISS and r²SCAN"}, "range_of_λ_among_the_hybrids_as_percent_of_its_mean": 12}, "atoms_in_HSE06": {"orbital_that_takes_the_carrier": "By Löwdin's projections at x = 0.5 and one k-point, which can make like atoms differ, it has 28% on Al1 (mostly p), 9% on Al9 (mostly p), 8% on Al2 (mostly p) and 7% on N3 (mostly p), and 8% on the half of the atoms that is furthest from the defect.", "bonds_and_near_distances_that_change_most_Å_from_+2_to_+1": ["Al9–Al1 2.911 → 2.614", "Al1–S1 2.181 → 2.308", "Al2–N1 1.839 → 1.901", "Al9–N4 1.858 → 1.913", "Al8–N3 1.916 → 1.871", "N3–Al10 1.893 → 1.852"], "columns": "atom | place at x = 0, in Å from the defect's middle | move to x = 1, in Å | moments at x = 0 and 1, in μB | Bader charges likewise", "nearest_atoms": ["S1 | 0.79 -1.38 -0.01 | -0.11 0.06 0.07 | 0.00 0.00 | -1.70 -1.70", "S2 | -0.79 1.38 0.01 | 0.08 0.06 -0.08 | 0.00 0.09 | -1.70 -1.81", "Al2 | -2.59 2.40 0.78 | 0.04 -0.13 0.01 | 0.00 0.10 | 2.46 2.45", "Al3 | 0.77 -3.45 0.77 | -0.01 0.04 -0.01 | 0.00 0.00 | 2.46 2.46", "Al4 | 2.56 -0.30 0.78 | -0.03 -0.01 -0.01 | 0.00 0.00 | 2.46 2.46", "Al5 | 1.02 2.39 0.79 | 0.02 0.01 0.00 | 0.00 0.01 | 2.46 2.46", "Al6 | -0.79 1.34 -2.26 | 0.01 0.00 -0.04 | 0.00 0.01 | 2.48 2.48", "Al7 | 0.77 -1.36 -2.28 | -0.01 0.01 0.09 | 0.00 0.00 | 2.48 2.47", "N1 | -2.38 4.08 0.08 | 0.00 -0.06 0.02 | 0.00 0.00 | -2.48 -2.47", "N2 | -3.94 1.35 0.07 | -0.05 0.03 -0.05 | 0.00 0.05 | -2.48 -2.51", "N3 | -2.43 -1.41 0.06 | -0.01 -0.06 -0.06 | 0.00 0.07 | -2.48 -2.55", "Al8 | -2.35 -1.36 -1.85 | 0.00 -0.01 -0.02 | 0.00 0.01 | 2.49 2.49", "Al9 | -3.94 -0.45 0.67 | 0.08 0.04 0.03 | 0.00 0.12 | 2.49 2.46", "Al10 | -2.37 -3.20 0.67 | 0.01 0.00 -0.01 | 0.00 0.01 | 2.49 2.49", "N4 | -5.45 -1.36 0.07 | 0.03 0.02 0.02 | 0.00 0.00 | -2.48 -2.48"]}, "curves_in_HSE06": {"columns": "x | Q in u½Å | the cell's energy in eV above its own minimum, of S_N–S_N(+2) | of S_N–S_N(+1). Brackets mark a point that the curve leaves out, as one charge's electrons are changing their state there or before it, and a dash one that wasn't obtained.", "points": ["-1.51 | -3.51 | 2.604 | –", "-1.12 | -2.59 | 1.403 | –", "-0.73 | -1.70 | 0.602 | –", "-0.35 | -0.82 | 0.140 | (0.841)", "0.00 | 0.00 | 0.000 | (0.703)", "0.25 | 0.58 | 0.070 | 0.499", "0.50 | 1.16 | 0.281 | 0.250", "0.75 | 1.74 | 0.634 | 0.068", "1.00 | 2.32 | 1.134 | 0.000", "1.37 | 3.17 | 2.136 | 0.166", "1.69 | 3.91 | 3.292 | 0.619", "2.01 | 4.67 | 4.743 | 1.417", "2.35 | 5.44 | 6.524 | 2.617"]}, "host_crystal": {"primitive_cell_Å": ["3.1071 0.0000 0.0000", "-1.5536 2.6908 0.0000", "0.0000 0.0000 4.9789"], "supercell_matrix": [[-4, 0, 0], [1, -2, 2], [2, 5, 0]], "nearest_image_Å": 12.4, "means_over_directions_in_r²SCAN": {"optical_permittivity": 4.24, "static_permittivity": 8.23, "mean_longitudinal_optical_phonon_meV": 113}, "masses_of_one_band_and_valley_in_HSE06": {"electron": {"density_of_states": 0.3, "harmonic_mean": 0.3}, "hole": {"density_of_states": 1.6, "harmonic_mean": 0.64}}}, "notes_on_the_results": {"notes_with_values_in_HSE06_unless_they_name_another_method": ["In the search for starts this pair at +2 and +1 lay above its separated parts at every Fermi level, so there it isn't bound, and would last only while they can't move.", "When the lowest S_N–S_N(+1) was given a hole, it relaxed to a state 0.06 eV above the lowest S_N–S_N(+2)."]}, "run_times": ["HSE06 relaxation and search for lower electronic states in our DFT code, 4 runs (160 atoms): 15 to 21 s each on one H100.", "HSE06 in our DFT code: both charges' relaxations, the points of both curves, and the searches for lower electronic states (160 atoms): 103 s on one H100.", "HSE06 relaxation of the perfect supercell, and band edges in the primitive cell, in our DFT code (160 atoms): 16 s on one H200.", "HSE06 electron–phonon couplings with the band edges in our DFT code (160 atoms): 73 s on one H100.", "DD-r²SCAN in our DFT code: both charges' relaxations, the points of both curves, and the searches for lower electronic states (160 atoms): 145 s on one H100.", "DD-r²SCAN relaxation of the perfect supercell, and band edges in the primitive cell, in our DFT code (160 atoms): 17 s on one H200.", "HISS in our DFT code: both charges' relaxations, the points of both curves, and the searches for lower electronic states (160 atoms): 160 s on one H100.", "HISS relaxation of the perfect supercell, and band edges in the primitive cell, in our DFT code (160 atoms): 34 s on one H200.", "r²SCAN in our DFT code: both charges' relaxations, the points of both curves, and the searches for lower electronic states (160 atoms): 325 s on 32 vCPUs (Intel Xeon 6975P-C).", "r²SCAN relaxation of the perfect supercell, and band edges in the primitive cell, in our DFT code (160 atoms): 12 s on one H200."]}